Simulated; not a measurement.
{"formula": "ZnBeSe2", "space_group": "I-42d", "property": "refractive index and optical absorption", "method": {"name": "r²SCAN by independent particles, moved to HSE06's gap, without excitons, local fields, phonons or spin–orbit coupling", "program": "dft", "known_error": "In our tests on 54 crystals with direct gaps over 1.2 eV, it missed the refractive index measured below the gap by 3% on average, while Abbe numbers were about a quarter too high, and absorption near the edge was often only half the measured."}, "notes": ["The onsets share the error of HSE06's gap. In our tests on 150 semiconductors to which it gave 1 to 4 eV, HSE06 missed the measured gap by 0.3 eV on average, and was up to about 1 eV too narrow in ionic ones.", "The remaining notes are on the crystal's structure and ground state.", "The gap in r²SCAN is typically 20 to 30% too narrow, by our tests."], "caution": "Some of these results are doubtful; see the notes after them.", "structure": {"cell": {"a": 5.434, "c": 10.708}, "sites": [["Zn", "4a", 0, 0, 0], ["Be", "4b", 0, 0, 0.5], ["Se", "8d", 0.2813, 0.25, 0.125]], "relaxed_in": "r²SCAN", "starting_structure": "a calculated one, made by putting other elements into a structure from the Materials Project or the Crystallography Open Database and relaxing it with the learned potential PET-OMat"}, "values": {"refractive_index_at_long_wavelengths": 2.42, "electronic_permittivity": 5.85, "refractive_index_at_589_nm": 2.53, "refractive_index_at_589_nm_by_polarisation": {"across c": 2.54, "along c": 2.5}, "birefringence_at_long_wavelengths": 0.03, "birefringence_at_589_nm": 0.035, "abbe_number": 18, "onset_of_direct_absorption_at_1_per_μm_eV": 3.65, "onset_above_band_gap_eV": 0.04, "onset_of_direct_absorption_at_10_per_μm_eV": 4.44, "direct_absorption_at_589_nm_per_μm": 0, "efficiency_of_an_ideal_solar_cell_0.5_μm_thick_by_direct_absorption_percent": 0.7}, "ground_state": {"method": "r²SCAN", "program": "dft", "energy_above_hull_meV_per_atom": 10, "magnetic_order": "none"}, "notes_on_the_results": {"notes": ["Every transition is moved up by 0.45 eV, which makes the least direct gap 3.61 eV, as in HSE06. That is also its band gap.", "The transition across r²SCAN's least direct gap, at Γ, is allowed: its Kane energy 2|p|²/m is 7.0 eV, as a mean over polarisations (7.2 across c and 6.5 along c). Several states lie at each end, and the Kane energy is summed over those at one end.", "The polarisations' onsets lie close together: their spread, from where one reaches 1 per μm to where all do, is 0.02 eV.", "Up to 11 eV, the mean ε₂, smoothed, has a peak of 14 at 6.5 eV.", "Spin–orbit coupling, which is left out, narrows the least direct gap by 0.15 eV, and may move the onsets by as much."]}, "run_times": {"this_property": ["HSE06 single point with band energies (8 atoms, 32 k-points, bands at 1 k-point): 40 s on 16 vCPUs (Intel Xeon).", "r²SCAN single point with independent-particle optics, 2 runs (8 atoms, 5×5×5 k-mesh): 10 s (1 k-point for the optics, 16 empty bands) and 77 s (32 empty bands) on 4 vCPUs (AMD EPYC).", "Together these used 16 vCPU-minutes."]}}